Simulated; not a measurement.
{"formula": "TlSn2Cl6", "space_group": "C2/m", "property": "orbital make-up of the electronic states", "method": {"name": "r²SCAN+rVV10, with Löwdin's projections of the states", "program": "our DFT code", "known_error": "In our tests on 61 crystals, our DFT code and VASP agreed within 0.05 eV on a centre and 1 point on a share nine times in ten, but another choice of orbitals often changes a share by 10 to 60% of itself, and typically moves a centre by 0.1 eV, or by 0.3 for an early metal's d and 0.7 for a metal's p."}, "notes": ["Our DFT code projects the states on free atoms' orbitals, made orthogonal by Löwdin's method, and our own script averages over energy, so counts and shares are approximate.", "A shell's centre is the mean energy of the middle 80% of its filled states, over all its element's atoms, and its marks are the means around their 10% and 90% points. Its count includes its share of the bonds, so a formally empty shell has one too.", "Energies are from the Fermi level, and states are counted down to −17 eV. A shell may have gaps between its marks, so its centre is a mean and needn't be a level. Weight in a distant band can pull a mark far out, and the centre too.", "Densities of states are of both spins, and are converged to about 5%, except beside narrow peaks and in dips. Those at the Fermi level are averaged over about 0.1 eV, so beside a steep edge they take in its tail.", "The rest of the states lies in shells that aren't named, such as most elements' outer s, or in no orbital, as between the atoms.", "These states are calculated without spin–orbit coupling, which would split Sn 5p and Tl 6p."], "caution": "The crystal's structure or ground state is in some doubt; see the notes after the results.", "values": {"filled_shells": {"Tl 6s": {"electrons_per_atom": 2.0, "centre_eV": -3.88, "lower_mark_eV": -5.3, "upper_mark_eV": -1.4}, "Tl 6p": {"electrons_per_atom": 0.7, "centre_eV": null, "lower_mark_eV": null, "upper_mark_eV": -2.5}, "Sn 5s": {"electrons_per_atom": 1.7, "centre_eV": -5.58, "lower_mark_eV": -10.9, "upper_mark_eV": -0.7}, "Sn 5p": {"electrons_per_atom": 1.5, "centre_eV": null, "lower_mark_eV": null, "upper_mark_eV": -1.4}, "Cl 3p": {"electrons_per_atom": 5.4, "centre_eV": -3.18, "lower_mark_eV": -5.3, "upper_mark_eV": -1.9}}, "states_at_the_fermi_level_per_eV_per_atom": 0.14, "mean_states_per_eV_per_atom_in_ranges_from_the_fermi_level": {"−1.5 to 0 eV": 0.28, "−0.3 to 0 eV": 0.14, "0 to 0.3 eV": 0.16, "0 to 1.5 eV": 0.074}, "shares_at_the_fermi_level_percent": {"Cl 3p": 46, "Sn 5s": 36, "Sn 5p": 14, "Tl 6p": 1, "the rest": 4}, "states_at_the_fermi_level_per_eV_per_atom_of_its_element": {"Tl 6s": 0.004, "Tl 6p": 0.009, "Sn 5s": 0.23, "Sn 5p": 0.088, "Cl 3p": 0.097}}, "structure": {"cell": {"a": 12.559, "b": 5.226, "c": 9.827, "beta": 120.52}, "sites": [["Tl", "2a", 0, 0, 0], ["Sn", "4i", 0.1972, 0, 0.6675], ["Cl", "4i", 0.007, 0, 0.6826], ["Cl", "4i", 0.2916, 0, 0.3657], ["Cl", "4i", 0.3345, 0, 0.9587]], "relaxed_in": "r²SCAN+rVV10", "starting_structure": "a calculated one from the Alexandria database"}, "ground_state": {"method": "r²SCAN+rVV10", "program": "our DFT code", "energy_above_hull_meV_per_atom": 127, "magnetic_order": "none"}, "notes_on_the_results": {"notes": ["Part of Tl 6p lies far down, among the s bands, which pull its lower mark down to −15.6 eV, and can pull its centre too, which comes out at −5.88 eV, so neither is given as a value.", "Part of Sn 5p lies far down, among the s bands, which pull its lower mark down to −15.7 eV, and can pull its centre too, which comes out at −5.99 eV, so neither is given as a value.", "Within 1.5 eV of the Fermi level the density of states, per eV and atom and averaged over about 0.1 eV, is highest (0.62) at −1.25 eV. It stays above half of that from −1.68 to −0.98 eV, which reaches beyond those 1.5 eV. Within 1.5 eV of the Fermi level it is lowest (0.000) at the upper end of that range.", "The remaining notes are on the crystal's structure and ground state.", "The crystal's relaxation moved far from the starting structure.", "In our runs, under 1% of the halogen-rich crystals that began from a measured structure were metals without moments. So the real crystal may distort, split its valences or take moments, and have a gap, though HSE06 seldom opened one in such a metal's own structure."]}, "run_times": {"this_property": ["Our DFT code, r²SCAN+rVV10 single point with density of states (9 atoms, 8×8×8 k-mesh, 15×15×15 k-mesh for the density of states): 44 s on 16 vCPUs (AMD EPYC)."]}}